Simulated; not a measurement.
{"formula": "GdFeO3", "space_group": "Pnma", "property": "the optical frequencies, with the atoms that move in each", "method": {"name": "lattice dynamics at Γ, starting from the crystal as relaxed in r²SCAN+U (U = 2.5 eV on Fe)", "program": "our DFT code", "run_in": "r²SCAN+U", "as_run": ["Our DFT code calculated the vibrations at Γ from displacements in r²SCAN+U, for the relaxed crystal, in its magnetic order and averaged over that order's domains."], "in_general": "The harmonic frequencies at the zone centre of the primitive cell are calculated in the ground state's own method and magnetic order, for a metal or an insulator. They leave out the longitudinal shift, anharmonicity and the rest of the zone, so they can't show that a crystal is stable. Against 15 or more crystals' measurements, r²SCAN's and HSE06's highest frequency was typically 2 or 3% off, more if soft. Our DFT code gives the force constants, or VASP the forces on displaced atoms, from which our own scripts take them. The scripts impose the crystal's symmetry and the acoustic sum rule, and find the modes."}, "values": {"lowest_optical_vibration_at_Γ_in_cm⁻¹": 83, "highest_vibration_at_Γ_without_the_longitudinal_shift_in_cm⁻¹": 649}, "structure": {"cell": {"a": 5.619, "b": 7.684, "c": 5.348}, "sites": [["Gd", "4c", 0.0638, 0.25, 0.4832], ["Fe", "4a", 0, 0, 0], ["O", "4c", 0.4653, 0.25, 0.604], ["O", "8d", 0.1988, 0.554, 0.6968]], "relaxed_in": "r²SCAN+U (U = 2.5 eV on Fe)", "starting_structure": "a measured one from the Crystallography Open Database"}, "notes_on_the_results": {"notes": ["Our DFT code calculated the vibrations at Γ from displacements in r²SCAN+U, for the relaxed crystal, in its magnetic order and averaged over that order's domains.", "Optical vibrations at Γ in cm⁻¹, each with the element that has the largest share of its kinetic energy: 83 (85% Gd), 102 (81% Gd), 108 (98% Gd), 109 (97% Gd), 111 (80% Gd), 126 (96% Gd), 136 (90% Gd), 147 (87% Gd), 157 (99% Gd), 159 (42% O), 163 (58% Fe), 166 (80% Fe), 172 (36% Gd), 189 (51% Fe), 201 (94% Fe), 239 (49% Fe), 239 (94% O), 245 (63% O), 248 (89% O), 253 (66% Fe), 268 (69% Fe), 281 (57% Fe), 288 (99% O), 291 (63% O), 305 (84% Fe), 305 (60% Fe), 306 (80% Fe), 315 (96% O), 324 (69% O), 325 (100% O), 333 (53% O), 340 (83% O), 346 (61% Fe), 346 (82% O), 348 (99% O), 349 (96% O), 385 (81% O), 393 (98% O), 413 (100% O), 416 (85% O), 420 (100% O), 421 (100% O), 454 (100% O), 468 (99% O), 474 (100% O), 486 (98% O), 487 (95% O), 490 (97% O), 514 (97% O), 516 (98% O), 527 (97% O), 527 (100% O), 529 (83% O), 543 (98% O), 599 (98% O), 621 (100% O), 649 (100% O). In a polar crystal these are the transverse frequencies.", "Each element's frequency in cm⁻¹, if one of its atoms moved in every primitive cell, all in step, with the other atoms held, as a root mean square over sites and directions: Gd 144, Fe 268 and O 419. The root mean square of all the frequencies at Γ, with the three acoustic ones as zero, is 352 cm⁻¹."]}, "run_times": {"this_calculation": ["Our DFT code, r²SCAN+U finite-difference Γ-point phonons with their ground state (20 atoms, 72 k-points, spin-polarised): 17 min on 16 vCPUs (AMD EPYC)."]}}